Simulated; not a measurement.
{"formula": "Ca2GeO4", "space_group": "P2_1/c", "property": "band gap under pressure", "method": {"name": "r²SCAN, from cells of slightly less and more volume with the shape and atoms relaxed, at 0 K", "program": "dft", "known_error": "In our tests of r²SCAN on nine mostly stiff crystals without moments, the gap's dE/d ln V was on average 1.0 eV from the measured one and its dE/dP 7 meV per GPa, though a soft crystal's error per GPa can be many times that."}, "notes": ["The remaining notes are on the crystal's structure and ground state.", "The gap in r²SCAN is typically 20 to 30% too narrow, by our tests."], "values": {"gap_slope_with_pressure_meV_per_GPa": 72.5, "gap_slope_with_log_volume_eV": -7.17, "least_direct_gap_slope_with_log_volume_eV": -7.22, "hydrostatic_bulk_modulus_GPa": 98.9}, "structure": {"cell": {"a": 5.653, "b": 6.886, "c": 10.444, "beta": 116.07}, "sites": [["Ca", "4e", 0.0066, -0.0008, 0.2952], ["Ca", "4e", 0.2828, 0.6519, 0.5641], ["Ge", "4e", 0.3587, 0.2162, 0.5821], ["O", "4e", 0.1399, 0.1613, 0.1352], ["O", "4e", 0.2662, 0.5247, 0.0485], ["O", "4e", 0.2921, 0.1564, 0.9224], ["O", "4e", 0.3093, 0.7407, 0.7946]], "relaxed_in": "r²SCAN", "starting_structure": "a guess, made by putting other elements into another crystal's structure, and relaxing or resizing it with learned potentials"}, "ground_state": {"method": "r²SCAN", "program": "dft", "energy_above_hull_meV_per_atom": 42, "band_gap_eV": 4.48, "magnetic_order": "none"}, "notes_on_the_results": {"notes": ["With 2% less and more volume (steps of 0.02 in ln V), and the shape and atoms relaxed, the pressure changes by +2.10 and −1.86 GPa, which is a bulk modulus of 98.9 GPa. Each 1% of volume changes a by 0.37%, b by 0.26% and c by 0.50%, and the angles too.", "The r²SCAN gap changes by +142 meV when squeezed and by −145 meV when stretched, so dE/d ln V is −7.17 eV and dE/dP is 72.5 meV per GPa.", "The least direct gap changes by +144 meV when squeezed and by −145 meV when stretched, so its dE/d ln V is −7.22 eV and its dE/dP is 73.0 meV per GPa.", "The remaining notes are on the crystal's structure and ground state.", "The crystal lies 42 meV per atom above another structure of this formula, a measured one (COD 2104154) in space group Pnma."]}, "run_times": {"this_property": ["r²SCAN relaxation in a fixed cell, 9 runs (28 atoms, 120 k-points): from 21 s (4 steps) to 65 s (5 steps) on 16 vCPUs, summing to 6.6 min.", "r²SCAN single point with band energies, 3 runs (28 atoms, 30 k-points): from 17 s (bands at 34 k-points) to 31 s (bands at 49 k-points) on 16 vCPUs (Intel Xeon), summing to 67 s.", "Together these used 2.1 vCPU-hours."]}}